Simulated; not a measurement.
{"formula": "FeGeSbO6", "space_group": "P4_2nm", "property": "band gap", "method": {"name": "HSE06, without phonons or spin–orbit coupling, but for the values that name the coupling", "program": "dft", "known_error": "In our tests on 44 magnetic insulators of 3d metals, HSE06 missed the measured gap, mostly an edge of absorption, by 0.7 eV on average, and was usually too wide."}, "notes": ["Whether the gap is direct is judged in the zone of the magnetic cell, which is twice as large as the crystal's primitive cell and folds its bands.", "Excitations within a partly filled d shell can absorb light far below this gap.", "That is with the moments along c, and is only an estimate, since a magnet's band edges may be other states in the two methods.", "The remaining notes are on the crystal's structure and ground state.", "r²SCAN+U can choose the wrong magnetic order, or give one to a crystal that really has none."], "values": {"band_gap_eV": 3.5, "gap_type": "direct", "least_direct_gap_eV": 3.5, "band_gap_with_spin_orbit_eV": 3.5, "sizes_of_the_largest_moments_within_atomic_spheres_μB": {"Fe": 4.07}}, "structure": {"cell": {"a": 4.569, "c": 9.025}, "sites": [["Fe", "2a", 0, 0, 0], ["Ge", "2a", 0, 0, 0.3323], ["Sb", "2a", 0, 0, 0.6668], ["O", "4c", 0.1918, 0.1918, 0.1741], ["O", "4c", 0.1893, 0.1893, 0.4936], ["O", "4c", 0.2037, 0.2037, 0.8306]], "relaxed_in": "r²SCAN+U (U = 2.5 eV on Fe)", "starting_structure": "a guess, made by putting other elements into another crystal's structure, and relaxing or resizing it with learned potentials"}, "ground_state": {"method": "r²SCAN+U", "program": "dft", "energy_above_hull_meV_per_atom": 8, "band_gap_eV": 2.44, "band_gap_with_spin_orbit_eV": 2.44, "magnetic_order": "antiferromagnetic"}, "notes_on_the_results": {"notes": ["Spin–orbit coupling doesn't change the gap in r²SCAN+U on this structure, and so is taken not to change HSE06's."]}, "run_times": {"this_property": ["HSE06 single point with band energies (36 atoms, 45 k-points, bands at 9 k-points, spin-polarised): 3.2 min on 32 vCPUs (AMD EPYC)."]}}